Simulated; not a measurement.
{"formula": "CaAuSb", "space_group": "P6_3mc", "property": "surface energy and work function", "of": {"face": "(1 0 -1 2)", "terminations": ["half a plane of Au, with Sb at 0.32 Å and 2 Ca at 0.68 Å beneath it as cut", "half a plane of Au, with Sb at 1.58 Å beneath it as cut"]}, "method": {"name": "r²SCAN on a slab", "program": "dft", "known_error": "In our r²SCAN tests, work functions were 0.2 eV too low on average and up to 0.7 (37 faces of 16 crystals), and five elements' mean surface energies within 21% of measurement; compounds' are untested."}, "notes": ["The surface stress is rough: in our test on one face of a metal, it went from 0.8 to 1.9 N/m with the mesh and the thickness.", "The cut leaves half of one plane on each side, and a face that ends in a whole plane can have very different values.", "The cut breaks 13.2 Ca–Au (3.19 to 3.54 Å), 11.3 Ca–Sb (3.27 to 3.45 Å) and 4.7 Au–Sb (2.72 Å) bonds per nm², for the two new faces together.", "The slab's two sides differ, so its energy and stress are their means, and any pair of numbers is in the order of the terminations.", "The slab is bare and stoichiometric. A learned potential (PET-OMat) chose its cut and starting positions, from which r²SCAN relaxed it, with its middle held. A reconstruction may have been missed, and no other thickness was tried.", "The values leave out spin–orbit coupling."], "caution": "Some of these results are doubtful; see the notes after them.", "values": {"mean_surface_energy_J_per_m2": 0.62, "work_function_eV": [3.8, 3.8], "mean_tensile_surface_stress_averaged_over_directions_N_per_m": 0.5, "outer_atoms_move_out_from_slab_middle_A": [{"Au": -0.54}, {"Au": -1.21}]}, "structure": {"cell": {"a": 4.652, "c": 8.045}, "sites": [["Ca", "2a", 0, 0, 0], ["Au", "2b", "1/3", "2/3", 0.2132], ["Sb", "2b", "1/3", "2/3", 0.7688]], "relaxed_in": "r²SCAN", "starting_structure": "a calculated one from the Materials Cloud three-dimensional crystals database, as copied in the data set Massive Atomic Diversity", "slab": {"atoms": 60, "thickness_A": 14.2, "surface_cell": {"a": 9.3, "b": 11.39, "gamma": 90.0}}}, "ground_state": {"method": "r²SCAN", "program": "dft", "energy_above_hull_meV_per_atom": 0, "magnetic_order": "none"}, "notes_on_the_results": {"notes": ["Relaxing forms new Au–Sb bonds of 2.64 Å in place of severed ones.", "It moves Au atoms by up to 1.2 Å, so the values are of a face that has rearranged, and may no longer end as it was cut.", "Another cut of this face gives 0.62 J/m², as the mean of its two sides."]}, "run_times": {"this_property": ["The learned potential PET-OMat, first guess at the structure, which DFT may not use (6 atoms): 9 s on 4 vCPUs (AMD EPYC).", "The learned potential PET-OMat, screening and relaxations of candidate slabs, 3 runs (at most 112 atoms): from 30 s (1 face) to 4.6 min (13 faces) on 16 vCPUs (AMD EPYC), summing to 6.1 min.", "r²SCAN relaxation in a fixed cell, 6 runs (cell with vacuum): from 18 s (12 atoms, 64 k-points, 6 steps) to 5.5 min (60 atoms, 16 k-points, 8 steps) on 16 vCPUs (AMD EPYC), summing to 9.7 min.", "r²SCAN single point, 7 runs: from 33 s (12 atoms, 756 k-points) to 3.9 min (60 atoms, 30 k-points, cell with vacuum) on 16 vCPUs (AMD EPYC), summing to 8.7 min.", "r²SCAN single point, 4 runs: from 20 s (6 atoms, 1,296 k-points) to 1.9 min (6 atoms, 1,380 k-points) on 4 vCPUs (AMD EPYC), summing to 4.2 min.", "r²SCAN single point with band energies (24 atoms, 84 k-points, bands at 22 k-points, cell with vacuum): 76 s on 16 vCPUs (AMD EPYC).", "Together these used 7.2 vCPU-hours.", "These runs were for 6 cuts of its faces together."]}}